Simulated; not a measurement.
{"formula": "BaSi4O9", "space_group": "P-6c2", "property": "core-level shift in X-ray photoemission", "of": {"line": "Si 2p", "reference": "silicon, in space group 227"}, "method": {"name": "r²SCAN without spin–orbit coupling, with a core electron taken out of one atom in a supercell of 84 atoms, and the valence electrons relaxed (ΔSCF). Our own script subtracts the reference crystal's result", "program": "VASP 6.6.1, with our DFT code and pydefect 0.10.1 for a charged supercell's images", "known_error": "In our tests on 16 lines of oxides with a gap, 11 shifts were 0.4 to 1.5 eV above the measured ones, by 1.1 on average, and the others, which were Ti's and those of the narrow-gap Bi₂O₂Se, were up to 0.8 below them."}, "notes": ["The hole leaves the supercell charged. The screening part includes a correction of +0.74 eV for its periodic images, with the electrons' permittivity of 2.7 to 2.8 that our DFT code gives in r²SCAN.", "Where Si is bonded to oxygen or fluorine, as here, its line is less sure than usual. In our tests on oxides, a second code's shifts differed from VASP's by 0.3 to 0.5 eV.", "Counted from the valence band's top, as the known error's measurements of such crystals are too, a shift tells as much of that top as of the atom's charge. Counted from the Fermi level, as most spectra are, the line would lie higher by up to that top's real distance from the conduction band. The top is r²SCAN's, whose error differs between kinds of state, so a small shift between two crystals with unlike tops may be the functional's.", "The reference is counted from its valence band's top, so the shift is higher than it would be from its Fermi level, by up to its gap. The reference's hole is corrected for its periodic images, and that is subtracted with it.", "The sites of Si are numbered as the structure lists them, and a value without a site is the mean over its atoms.", "A positive shift is a higher binding energy than the reference's. The initial-state part is from the level's depth in the ground state, and the screening part is positive where the hole is screened less well than in the reference. Satellites, vibrations and surfaces are left out.", "The level's depth is from the crystal's own cell, and the screening part from two runs of the supercell with the same settings, with the hole and without. There the hole's atom is a species of its own, and the others may have softer PAW files.", "The reference was calculated at its measured structure.", "The remaining notes are on the crystal's structure and ground state.", "The gap in r²SCAN is typically 20 to 30% too narrow, by our tests."], "structure": {"cell": {"a": 6.511, "c": 9.376}, "sites": [["Ba", "2a", 0, 0, 0], ["Si", "2c", "1/3", "2/3", 0], ["Si", "6k", 0.4544, 0.0328, 0.25], ["O", "6k", 0.4024, 0.2567, 0.25], ["O", "12l", 0.1102, 0.4395, 0.107]], "relaxed_in": "r²SCAN", "starting_structure": "a calculated one from the Materials Project"}, "values": {"binding_energy_from_the_valence_band_top_eV": 100.42, "binding_energy_shift_eV": 1.63, "initial_state_part_eV": -0.75, "screening_part_eV": 2.38, "binding_energy_from_the_valence_band_top_by_site_eV": {"Si1": 100.77, "Si2": 100.3}, "binding_energy_shift_by_site_eV": {"Si1": 1.98, "Si2": 1.51}, "initial_state_part_by_site_eV": {"Si1": -0.23, "Si2": -0.92}, "screening_part_by_site_eV": {"Si1": 2.22, "Si2": 2.44}, "counted_from": "the valence band's top", "reference_counted_from": "the valence band's top"}, "ground_state": {"method": "r²SCAN", "program": "our DFT code", "energy_above_hull_meV_per_atom": 9, "magnetic_order": "none"}, "run_times": {"this_property": ["Our DFT code, r²SCAN DFPT permittivity and Born charges with their ground state (28 atoms, 48 k-points, 48-point k-mesh for the density and further k-points of its own for the field's response): 20 s on 16 vCPUs (AMD EPYC).", "Our DFT code, r²SCAN DFPT permittivity and Born charges with their ground state (2 atoms, 9×9×9 k-mesh, 9×9×9 k-mesh for the density and further k-points of its own for the field's response): 3 s on 4 vCPUs (AMD EPYC).", "pydefect, image-charge correction, 2 runs: 2 s each on 4 vCPUs (AMD EPYC).", "Its runs, timed or not, include those on its reference."]}}